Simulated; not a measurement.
{"formula": "Cs3PbMn2Br9", "space_group": "P-3m1", "property": "magnetocrystalline anisotropy and orbital moments", "method": {"name": "r²SCAN with spin–orbit coupling, in the projected form, by second variation", "program": "dft", "known_error": "On insulators with first-row d³ or high-spin d⁵ ions in our tests, it missed the measured anisotropy by up to 0.35 meV per magnetic atom. On eight of those in the DFT code, second variation missed by up to 0.13 meV, which was half of that crystal's measured value, and gave the wrong sign for one with a tiny anisotropy. r²SCAN has no unique form for spins that can tilt. On 60 random magnets with small cells, in the DFT code but with older PAW data and coarser k-meshes, the spin–orbit part in its multicollinear form, which we trust less, differed from the projected form's by a median of 21%, and had the other sign for 6. In the projected form, second variation came within 10% of self-consistent runs for 56 of the 58 of those that had both."}, "notes": ["In the calculated order, spins are opposed in all of the Mn–Mn pairs at 5.40 Å and in none at 7.81 Å. The real crystal's pattern can be another.", "Spin–orbit coupling is added to the collinear state by second variation. In r²SCAN the spin moments within atomic spheres are Mn ±4.46 μB. This calculation leaves out the U, so its moments and gap differ from the ground state's. Without spin–orbit coupling, and on a rough k-mesh, the gap is about 3.0 eV.", "With so heavy an element, second variation can be a third off a self-consistent result.", "The anisotropy is for 0 K, and includes the dipolar energy. We haven't tested the orbital moments against measurements.", "The remaining notes are on the crystal's structure and ground state.", "In our tests on five chlorides and bromides, the gap in r²SCAN with a U was up to 1.5 eV too narrow.", "With spin–orbit coupling a gap in r²SCAN+U+rVV10 is usually too narrow, so it needn't be nearer the real one than the gap without.", "r²SCAN+U+rVV10 can choose the wrong magnetic order, or give one to a crystal that really has none."], "caution": "Some of these results are doubtful; see the notes after them.", "values": {"anisotropy_constant_MJ_per_m3": 0.0078, "anisotropy_energy_meV_per_magnetic_atom": 0.012, "easy_axis": "c", "direction_is_clear_of_the_known_error": false, "orbital_moments_μB": {"spins along c": {"Mn": 0.014}, "spins along a": {"Mn": 0.014}}}, "structure": {"cell": {"a": 7.81, "c": 9.621}, "sites": [["Cs", "1a", 0, 0, 0], ["Cs", "2d", "1/3", "2/3", 0.3308], ["Pb", "1b", 0, 0, 0.5], ["Mn", "2d", "1/3", "2/3", 0.8461], ["Br", "3e", 0.5, 0, 0], ["Br", "6i", 0.1751, 0.8249, 0.6813]], "relaxed_in": "r²SCAN+U+rVV10 (U = 1.7 eV on Mn)", "starting_structure": "a calculated one from the Alexandria database"}, "ground_state": {"method": "r²SCAN+U+rVV10", "program": "dft", "energy_above_hull_meV_per_atom": 26, "magnetic_order": "antiferromagnetic"}, "notes_on_the_results": {"notes": ["The easy axis comes out as c. Spins at right angles to it, along a, cost 0.0125 meV per magnetic atom more, so K = 0.0078 MJ/m³, to within about 0.0008 from the k-points and their smearing. K is less than semilocal functionals usually miss by in an insulator, so which direction is easier isn't settled.", "In meV per magnetic atom, the energy along a less that along c is made of +0.0194 from spin–orbit coupling in second variation and −0.0070 from the dipolar fields between the atoms (without a sample's shape). Half the change in each element's spin–orbit energy is Cs −0.0001, Pb +0.0165, Mn +0.0031, Br +0.0021. That splits what two elements cause together equally between them, and would add up to the first part if second order were exact.", "Orbital moments are means over a site's atoms, projected on orthogonalised (Löwdin) atomic orbitals, in second variation, and positive where parallel to the atom's spin.", "The dipolar part is summed over the spin density of the run without spin–orbit coupling. It leaves out each atom's field on itself, taking an atom to be all the points that lie nearest to it. With touching spheres as the atoms, it would be −0.0068 meV per magnetic atom, in place of −0.0070.", "In its projected form, r²SCAN sees the spin density only along the direction that is being tested, so a tilt of the spins away from that direction has no exchange field.", "The finest k-mesh has 144 points, with a smearing of 0.05 eV. The directions are compared by their free energies at that smearing. The PAW data and the cutoff, of 528 eV, are the defaults of the DFT code.", "The remaining notes are on the crystal's structure and ground state.", "In rougher runs, whose k-points may differ, another magnetic order lies only 1.3 meV per Mn above the one that is given, and has a gap in r²SCAN+U+rVV10 that is about 0.3 eV narrower."]}, "run_times": {"this_property": ["r²SCAN single point (15 atoms, 18 k-points, spin-polarised): 28 s on 4 vCPUs (Intel Xeon).", "NumPy and SciPy, dipolar sum over the spin density: 29 s on 4 vCPUs (Intel Xeon).", "r²SCAN single point with force-theorem magnetic anisotropy, continued from the converged state, 2 runs (15 atoms, 18 k-points, spin-polarised): 80 s and 3.8 min (144-point k-mesh for the non-self-consistent bands) on 4 vCPUs (Intel Xeon).", "Together these used 24 vCPU-minutes."]}}